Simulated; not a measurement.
{"formula": "Li3GaP2", "space_group": "Ibam", "property": "effective masses", "method": {"name": "r²SCAN without spin–orbit coupling or phonons, as the bare bands' conductivity masses, averaged over each edge's carriers at 300 K", "program": "The DFT code and BoltzTraP2 26.3.1", "known_error": "In our tests against HSE06 with spin–orbit coupling, r²SCAN's mean masses were 8% off for the electrons of 12 semiconductors and 13% off for the holes of nine, which were mostly too light."}, "notes": ["A carrier's mass is the harmonic mean over directions.", "The distance to the next band is the least at one k-point, among the states within 0.1 eV of the edge.", "Coordinates of k are in the reciprocal axes of the conventional cell."], "structure": {"cell": {"a": 5.299, "b": 12.513, "c": 5.958}, "sites": [["Li", "4a", 0, 0, 0.25], ["Li", "8j", 0.2368, 0.1828, 0], ["Ga", "4b", 0.5, 0, 0.25], ["P", "8j", 0.2313, 0.3849, 0]], "relaxed_in": "r²SCAN", "starting_structure": "a calculated one, made by putting other elements into a structure from the Materials Project or the Crystallography Open Database and relaxing it with the learned potential PET-OMat"}, "values": {"electron_mass_mₑ": 0.38, "electron_masses_by_direction_mₑ": {"along b": 0.29, "along c": 0.41, "along a": 0.46}, "electron_density_of_states_mass_mₑ": 0.37, "effective_density_of_conduction_states_at_300_K_per_cm3": 5.7e+18, "conduction_bottom_at": "zone-boundary point k = (0, 1, 0)", "distance_to_the_next_conduction_band_eV": 1.32, "hole_mass_mₑ": 0.56, "hole_masses_by_direction_mₑ": {"along c": 0.38, "along a": 0.57, "along b": 1.1}, "hole_density_of_states_mass_mₑ": 1.6, "effective_density_of_valence_states_at_300_K_per_cm3": 5e+19, "valence_top_at": "Γ", "distance_to_the_next_valence_band_eV": 0.0}, "ground_state": {"method": "r²SCAN", "program": "dft", "energy_above_hull_meV_per_atom": 78, "magnetic_order": "none"}, "notes_on_the_results": {"notes": ["The remaining notes are on the crystal's structure and ground state.", "The crystal lies 78 meV per atom above another structure of this formula, one from our own calculations in space group Cmce.", "At its size, the gap in r²SCAN is typically 20 to 40% too narrow, by our tests, and can be under half the real one."]}, "run_times": {"this_property": ["r²SCAN single point with band energies (12 atoms, 120 k-points, bands at 54 k-points): 15 s on 4 vCPUs (AMD EPYC).", "r²SCAN single point with band energies, 5 runs (12 atoms, 120 k-points): from 6 s (bands at 247 k-points) to 9 s (bands at 320 k-points) on 16 vCPUs (Intel Xeon), summing to 39 s.", "BoltzTraP2, band interpolation and Boltzmann transport (12 atoms, 4 bands, 773 irreducible k-points): 25 s on 4 vCPUs (AMD EPYC).", "Together these used 13 vCPU-minutes."]}}